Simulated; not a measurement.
{"material": "amorphous Ta₀.₈Nd₀.₂O₂.₃ on GaN", "family": "amorphous insulators on GaN and silicon carbide", "design": {"channel": "GaN", "host": "Ta", "guest": "Nd", "share": 0.2, "nitrogen": 0}, "what": "one cell of amorphous Ta₀.₈Nd₀.₂O₂.₃", "formula": "Nd6Ta24O69", "method": "Quenched from the melt with the learned potential PET-MAD, which also gave the vibrations, and relaxed with its cell in r²SCAN (our DFT code). The gap with vibrations is from one snapshot, so its difference from the gap at rest is noisy. A gap is at Γ. It passes over one filled level for every 20 anions, and up to as many empty ones that are spread over fewer than ten atoms. The optical permittivity is from r²SCAN in VASP.", "check_against_measurements": {"summary": "Barriers for holes were compared with 18 photoemission values from three groups, mostly of simple oxides on GaN. A change of insulator within one group's values was 0.63 eV off, against 1.03 eV for predicting no change, but among the metal oxides alone it was hardly better than predicting no change. Barriers for electrons failed the same check (1.6 eV off, no better than no change), and oxynitrides, the interface's own dipole and the other properties are unchecked.", "properties": {"barrier for holes": {"bar": "missed, with an error in a change of 0.63 eV, where 0.5 was allowed and predicting no change gives 1.03", "least_change_taken_as_resolved": "0.65 eV"}}, "failed": {"barrier for electrons": "an error in a change of 1.63 eV, against a bar of 0.50 and 1.60 for predicting no change"}}, "known_limit": "Against 12 measured cases on GaN and SiC, ten of this method's conduction edges were within about 0.8 eV, as often high as low. MgO's was about 3 eV too low, and that of an oxide of Al and Ti 1.5 eV too high. So a change in the barrier for electrons between insulators was no better than predicting none. Where our DFT code holds a lanthanide's 4f shell in the core, it uses pslibrary's PAW files with an added f projector. That projector was set by agreement with VASP, so a repeat in VASP isn't wholly independent.", "caveats": ["The learned potential treated Nd as La. DFT has Nd with its 4f shell in the core, so the edges leave out any 4f levels.", "By our own rule, a cell is partly crystallised if its cations' strongest Bragg peak is over half a perfect crystal's. Glassy ones have 0.15 to 0.4 of it, and some lie between.", "The hybrid's gaps of these glasses can miss those of real films by about 2 eV either way. Silica's is 9.9 eV against a measured 8.9 (Afanas'ev and Stesmans, 2000), and MgO's barriers on GaN are 2.3 eV for holes and 0.1 for electrons, against a measured 1.2 and 2.8 (Supardan and colleagues, 2019)."], "quench_ps": 14.1, "partly_crystallised": false, "density_g_cm3": 7.019, "optical_permittivity_zz": 3.888, "gap_ev": {"r2scan": 4.129, "hse06": 5.205, "dielectric_dependent_pbe0": 6.042, "dielectric_dependent_pbe0_with_vibrations": 5.718}, "cations": {"Nd": {"anions_around": 7.333, "median_bond_angstrom": 2.509}, "Ta": {"anions_around": 5.625, "median_bond_angstrom": 1.959}}, "largest_force_left_ev_angstrom": 0.043, "structure_from_learned_potential": {"lattice_angstrom": [[11.495, 0.0, 0.0], [0.0, 11.495, 0.0], [0.0, 0.0, 11.495]], "sites_fractional": [["O", 0.0599, 0.4979, 0.3401], ["O", 0.9015, 0.797, 0.5908], ["O", 0.9261, 0.2196, 0.846], ["Nd", 0.5487, 0.2635, 0.2631], ["Nd", 0.7127, 0.7608, 0.5881], ["O", 0.5165, 0.7116, 0.2319], ["Ta", 0.7719, 0.3395, 0.5666], ["Ta", 0.8572, 0.7267, 0.1806], ["O", 0.5903, 0.0789, 0.8196], ["O", 0.8895, 0.4301, 0.2393], ["Ta", 0.3121, 0.9647, 0.1107], ["O", 0.7426, 0.5082, 0.5089], ["O", 0.4771, 0.1447, 0.5707], ["Ta", 0.0465, 0.458, 0.156], ["O", 0.817, 0.4008, 0.7135], ["O", 0.6357, 0.9486, 0.6087], ["O", 0.9721, 0.5745, 0.5368], ["O", 0.4084, 0.5548, 0.0802], ["O", 0.3137, 0.8056, 0.0895], ["O", 0.2722, 0.2063, 0.4364], ["Ta", 0.5693, 0.5906, 0.1401], ["Ta", 0.5698, 0.4887, 0.4545], ["O", 0.2828, 0.1176, 0.2078], ["O", 0.1376, 0.849, 0.6543], ["O", 0.9511, 0.1164, 0.0954], ["O", 0.3558, 0.34, 0.1987], ["O", 0.5243, 0.4949, 0.8643], ["O", 0.9929, 0.613, 0.14], ["Ta", 0.3063, 0.1633, 0.6021], ["O", 0.0798, 0.0746, 0.3057], ["Ta", 0.6946, 0.7941, 0.9031], ["O", 0.3742, 0.0183, 0.9661], ["Nd", 0.3899, 0.7014, 0.9206], ["O", 0.6012, 0.4994, 0.2938], ["Nd", 0.9387, 0.9437, 0.9868], ["Ta", 0.9081, 0.3906, 0.8529], ["Ta", 0.4297, 0.4328, 0.7364], ["O", 0.1056, 0.3022, 0.2082], ["O", 0.1492, 0.9876, 0.0839], ["Ta", 0.6045, 0.0941, 0.6588], ["O", 0.5927, 0.6833, 0.0093], ["O", 0.0709, 0.3726, 0.8056], ["Ta", 0.543, 0.028, 0.9735], ["Ta", 0.7767, 0.4057, 0.1127], ["Ta", 0.442, 0.7548, 0.3861], ["Ta", 0.9073, 0.5108, 0.4059], ["O", 0.1792, 0.6663, 0.9338], ["O", 0.243, 0.0127, 0.5176], ["O", 0.8174, 0.761, 0.0204], ["O", 0.5608, 0.1947, 0.0137], ["O", 0.7467, 0.836, 0.2452], ["O", 0.6582, 0.0894, 0.3], ["O", 0.8536, 0.6485, 0.3357], ["O", 0.2992, 0.513, 0.8012], ["O", 0.4371, 0.4054, 0.415], ["O", 0.1646, 0.1805, 0.6886], ["Ta", 0.6265, 0.9522, 0.234], ["Nd", 0.248, 0.4113, 0.3671], ["O", 0.2837, 0.9095, 0.2921], ["O", 0.5428, 0.3004, 0.7691], ["Ta", 0.1293, 0.5503, 0.8381], ["O", 0.482, 0.9985, 0.1496], ["O", 0.1019, 0.7509, 0.4306], ["O", 0.8977, 0.3418, 0.4708], ["O", 0.9589, 0.5473, 0.8656], ["O", 0.6751, 0.9715, 0.0626], ["O", 0.7424, 0.3673, 0.9372], ["O", 0.1528, 0.4425, 0.0066], ["O", 0.9783, 0.8309, 0.1769], ["O", 0.3764, 0.8239, 0.5218], ["O", 0.7899, 0.9103, 0.8503], ["O", 0.3396, 0.3212, 0.6487], ["O", 0.0605, 0.0259, 0.8493], ["O", 0.1171, 0.6246, 0.6957], ["O", 0.7306, 0.2791, 0.1919], ["O", 0.9314, 0.3889, 0.0338], ["O", 0.3578, 0.7869, 0.7519], ["Ta", 0.0457, 0.7288, 0.5773], ["Ta", 0.5701, 0.3407, 0.9289], ["O", 0.6861, 0.7021, 0.7732], ["O", 0.1541, 0.2038, 0.9856], ["O", 0.7375, 0.1849, 0.6221], ["O", 0.5583, 0.6658, 0.462], ["Ta", 0.3089, 0.4234, 0.0697], ["O", 0.6351, 0.3273, 0.4694], ["Ta", 0.0982, 0.1481, 0.1373], ["Ta", 0.2946, 0.8882, 0.6487], ["O", 0.591, 0.4194, 0.0875], ["Nd", 0.1625, 0.726, 0.2358], ["O", 0.7452, 0.5745, 0.135], ["O", 0.5017, 0.5104, 0.6168], ["O", 0.544, 0.8708, 0.9031], ["O", 0.3439, 0.0342, 0.7096], ["Ta", 0.2278, 0.0549, 0.3561], ["O", 0.3219, 0.652, 0.353], ["O", 0.3927, 0.3433, 0.9541], ["O", 0.207, 0.518, 0.1925], ["Ta", 0.0859, 0.1809, 0.8356], ["O", 0.5282, 0.8972, 0.3544]]}, "structure_after_r2scan": {"lattice_angstrom": [[11.375, 0.16, 0.193], [0.16, 11.738, -0.221], [0.193, -0.221, 11.193]], "sites_fractional": [["O", 0.0537, 0.4867, 0.3628], ["O", 0.9102, 0.8236, 0.576], ["O", 0.9285, 0.2293, 0.8418], ["Nd", 0.5468, 0.2765, 0.2669], ["Nd", 0.7403, 0.7368, 0.5634], ["O", 0.5416, 0.7171, 0.2344], ["Ta", 0.7603, 0.3334, 0.5681], ["Ta", 0.8577, 0.73, 0.1904], ["O", 0.6013, 0.0666, 0.8059], ["O", 0.8826, 0.4392, 0.2476], ["Ta", 0.3113, 0.9625, 0.099], ["O", 0.7301, 0.5062, 0.5131], ["O", 0.4843, 0.1191, 0.5707], ["Ta", 0.045, 0.457, 0.1656], ["O", 0.8153, 0.3998, 0.7126], ["O", 0.6586, 0.9286, 0.5871], ["O", 0.9369, 0.599, 0.553], ["O", 0.4045, 0.5581, 0.0836], ["O", 0.3189, 0.8057, 0.0719], ["O", 0.2827, 0.1992, 0.4351], ["Ta", 0.5719, 0.5926, 0.1335], ["Ta", 0.5586, 0.4937, 0.4568], ["O", 0.2801, 0.1139, 0.2031], ["O", 0.133, 0.853, 0.6515], ["O", 0.9459, 0.1189, 0.1], ["O", 0.3563, 0.3347, 0.1917], ["O", 0.5296, 0.4908, 0.8648], ["O", 0.9959, 0.6124, 0.1584], ["Ta", 0.3124, 0.1564, 0.6051], ["O", 0.0756, 0.0839, 0.3114], ["Ta", 0.7063, 0.7848, 0.8961], ["O", 0.3816, 0.0255, 0.9598], ["Nd", 0.3934, 0.6862, 0.913], ["O", 0.5948, 0.4975, 0.2912], ["Nd", 0.933, 0.943, 0.0012], ["Ta", 0.9116, 0.3983, 0.8501], ["Ta", 0.4301, 0.4266, 0.7443], ["O", 0.1014, 0.3018, 0.2135], ["O", 0.1454, 0.9888, 0.0752], ["Ta", 0.623, 0.0726, 0.6408], ["O", 0.5916, 0.6772, 0.9966], ["O", 0.0747, 0.386, 0.8009], ["Ta", 0.5515, 0.0256, 0.9679], ["Ta", 0.7747, 0.4063, 0.1167], ["Ta", 0.4504, 0.7626, 0.3897], ["Ta", 0.8956, 0.5132, 0.4172], ["O", 0.1752, 0.6612, 0.9515], ["O", 0.2487, 0.01, 0.5171], ["O", 0.8163, 0.7603, 0.0295], ["O", 0.5649, 0.1931, 0.0064], ["O", 0.7496, 0.8496, 0.2579], ["O", 0.6364, 0.1001, 0.3057], ["O", 0.8373, 0.6522, 0.348], ["O", 0.2974, 0.5168, 0.805], ["O", 0.4221, 0.4168, 0.4148], ["O", 0.1579, 0.1824, 0.6806], ["Ta", 0.6233, 0.9606, 0.2379], ["Nd", 0.2361, 0.3851, 0.367], ["O", 0.2696, 0.9098, 0.2776], ["O", 0.5651, 0.3014, 0.7585], ["Ta", 0.1221, 0.5571, 0.8403], ["O", 0.4828, 0.9844, 0.1405], ["O", 0.1023, 0.7336, 0.419], ["O", 0.8895, 0.3463, 0.4704], ["O", 0.9511, 0.555, 0.8747], ["O", 0.6854, 0.9838, 0.0662], ["O", 0.7486, 0.3644, 0.9382], ["O", 0.1532, 0.4413, 0.013], ["O", 0.9814, 0.8282, 0.1792], ["O", 0.3826, 0.8198, 0.5396], ["O", 0.8036, 0.8989, 0.8529], ["O", 0.3491, 0.3068, 0.6612], ["O", 0.0513, 0.0237, 0.8497], ["O", 0.1108, 0.632, 0.6985], ["O", 0.7332, 0.2824, 0.1951], ["O", 0.9345, 0.3938, 0.0368], ["O", 0.3366, 0.8084, 0.7814], ["Ta", 0.0443, 0.7355, 0.5718], ["Ta", 0.5793, 0.3336, 0.924], ["O", 0.7082, 0.6969, 0.7581], ["O", 0.1521, 0.2023, 0.9849], ["O", 0.7453, 0.1758, 0.6002], ["O", 0.5597, 0.6653, 0.4666], ["Ta", 0.3111, 0.4261, 0.0698], ["O", 0.6217, 0.3322, 0.4698], ["Ta", 0.0947, 0.1476, 0.1388], ["Ta", 0.2884, 0.8937, 0.6608], ["O", 0.5914, 0.4188, 0.0861], ["Nd", 0.1731, 0.7219, 0.2169], ["O", 0.7458, 0.5759, 0.1328], ["O", 0.4867, 0.5125, 0.623], ["O", 0.5583, 0.8684, 0.9], ["O", 0.3312, 0.0407, 0.7221], ["Ta", 0.225, 0.0523, 0.3554], ["O", 0.3316, 0.6785, 0.3354], ["O", 0.3962, 0.3462, 0.9411], ["O", 0.2063, 0.5115, 0.2075], ["Ta", 0.0823, 0.1717, 0.8342], ["O", 0.5122, 0.9087, 0.3542]]}, "run_times": ["r²SCAN and HSE06 on the channel's crystal in our DFT code (4 atoms): 11 s on 16 vCPUs (Intel Xeon).", "melt, quench and vibrations of the glass with PET-MAD, 6 runs (99 atoms): 1,035 to 1,217 s each on 4 vCPUs (Intel Xeon).", "r²SCAN relaxation of the glass in our DFT code, 6 runs (99 atoms): 221 to 870 s each on 16 vCPUs (AMD EPYC, Intel Xeon).", "levels of the glass in our DFT code, once with HSE06 and twice with dielectric-dependent PBE0, 6 runs (99 atoms): 238 to 509 s each on 16 vCPUs (AMD EPYC, Intel Xeon).", "melt and quench of the insulator on the channel with PET-MAD, 10 runs (276 atoms): 773 to 1,729 s each on 16 vCPUs (AMD EPYC, Intel Xeon).", "r²SCAN relaxation of the stack in our DFT code, 10 runs (366 atoms): 447 to 1,585 s each on 16 vCPUs (AMD EPYC, Intel Xeon)."]}